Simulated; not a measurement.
{"formula": "Sr2CeInS5", "space_group": "Cmc2_1", "property": "magnetic ground state among collinear orders", "method": {"name": "r²SCAN+rVV10", "program": "dft", "known_error": "On compounds of Ce, Yb and the actinides in our tests, it told rightly whether a magnet has a net moment or is an antiferromagnet in 29 of 41, and gave moments to 30 of 43 that have no magnetic order. Its competing phases and elements may have used any of our builds. Put on one zero, their energies agreed within 0.13 meV per atom in nine of ten, but about one magnetic run in fifty ended in another state."}, "notes": ["The moments are spins alone, and a site's is that within a sphere whose radius is about 0.4 of its atom's shortest bond.", "r²SCAN leaves the 4f electron of trivalent Ce at the Fermi level, which can make an insulator a metal. A partly filled 4f shell has several states in r²SCAN, and a calculation can end in one that is up to 0.1 eV per atom above the lowest.", "Beside the open 4f shell of trivalent Ce, Eu or Yb, the gap in r²SCAN+rVV10 usually opens at the 4f levels, and was 4 to 8 times too narrow in our tests on five oxides.", "The moment on Ce is the spin alone, without the orbital moment, which opposes the spin and is usually larger."], "caution": "Some of these results are doubtful; see the notes after them.", "values": {"magnetic_order": "ferromagnetic", "kind_of_order_is_decided_in_this_method": false, "net_moment_μB_per_formula_unit": 1.0, "magnetisation_T": 0.052, "site_moments_μB": {"Ce": 0.99}, "list_of_orders": [{"order": "spins opposed in half of the Ce–Ce pairs at 4.10 Å, 1/4 at 6.74 Å and 3/4 at 8.93 Å", "energy_meV_per_magnetic_atom": -202}, {"order": "spins opposed in all of the Ce–Ce pairs at 4.10 Å, half at 6.74 Å and half at 8.93 Å", "energy_meV_per_magnetic_atom": -0.7}, {"order": "spins opposed in none of the Ce–Ce pairs at 4.10 Å, none at 6.74 Å and all at 8.93 Å", "energy_meV_per_magnetic_atom": -0.5}, {"order": "parallel spins", "energy_meV_per_magnetic_atom": 0}]}, "structure": {"cell": {"a": 4.105, "b": 17.385, "c": 12.589}, "sites": [["Sr", "4a", 0, 0.1111, 0], ["Sr", "4a", 0, 0.1344, 0.3834], ["Ce", "4a", 0, 0.213, 0.6767], ["In", "4a", 0, 0.4732, 0.2359], ["S", "4a", 0, 0.049, 0.6287], ["S", "4a", 0, 0.2853, 0.0232], ["S", "4a", 0, 0.3201, 0.3251], ["S", "4a", 0, 0.373, 0.6888], ["S", "4a", 0, 0.4922, 0.9211]], "relaxed_in": "r²SCAN+rVV10", "starting_structure": "a calculated one from the Alexandria database"}, "ground_state": {"method": "r²SCAN+rVV10", "program": "dft", "energy_above_hull_meV_per_atom": 23}, "notes_on_the_results": {"notes": ["By their coarse meshes of k-points, the list's energies can be several meV off.", "The magnetic order is undecided, since the lowest states are too close to rank with confidence. One of them has opposed spins and no net moment, and the values are for another.", "No state is clearly lower than this one, of those found from ten collinear starts. The list's distances and energies, per Ce, are from rougher runs with fewer k-points, on the structure relaxed from parallel spins. With the full k-points, and relaxed only where that promised a gain, the best other state (spins opposed in all of the pairs at 4.10 Å, half at 6.74 Å and half at 8.93 Å) lies 0.1 meV per Ce lower. That is so slight that parallel spins are shown by convention. The list leaves out further states, from +0.3 up.", "The rougher runs and the final ones disagree by far more than their k-points explain, so they probably reached different fillings of the orbitals. So the differences from parallel spins in the list aren't couplings of the spins, and the order is in doubt."]}}